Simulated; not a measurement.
{"formula": "BaIn2As2", "space_group": "P6_3/mmc", "property": "Bader charges", "method": {"name": "r²SCAN+rVV10, with Bader's analysis of the density", "program": "our DFT code", "known_error": "In our tests on over 100 crystals, our DFT code's and VASP's mean charges of an element differed by 0.01 e in the median, and by about 0.3 e at most, in perchlorates, where our DFT code's match a calculation with all the electrons."}, "notes": ["A Bader charge is not an oxidation state: in a salt it's usually smaller, and in an alloy it also counts how the atoms share the space.", "Our own script averages the atoms' charges, and gives any maximum of the density on a bond between two like atoms of a non-metal or metalloid to those atoms.", "Electrons between the atoms, as in an electride, count as an atom's unless the density has a maximum there."], "caution": "The crystal's structure or ground state is in some doubt; see the notes after the results.", "structure": {"cell": {"a": 4.306, "c": 18.577}, "sites": [["Ba", "2a", 0, 0, 0], ["In", "4f", "1/3", "2/3", 0.1751], ["As", "4f", "1/3", "2/3", 0.6146]], "relaxed_in": "r²SCAN+rVV10", "starting_structure": "a calculated one, made by putting other elements into a structure from the Materials Project or the Crystallography Open Database and relaxing it with the learned potential PET-OMat"}, "values": {"mean_charges_e": {"Ba": 1.3, "In": 0.56, "As": -1.21}, "mean_basin_volumes_Å3": {"Ba": 27.4, "In": 27.3, "As": 33.6}}, "ground_state": {"method": "r²SCAN+rVV10", "program": "our DFT code", "energy_above_hull_meV_per_atom": 7, "magnetic_order": "none"}, "notes_on_the_results": {"notes": ["The remaining notes are on the crystal's structure and ground state.", "The crystal lies 7 meV per atom above another structure of this formula, one built by analogy with a form of BaIn₂P₂, in space group P2_1/m.", "The ground state's bands, in r²SCAN+rVV10, touch or overlap only slightly, and that functional can close a real gap."]}, "run_times": {"this_property": ["Our DFT code, r²SCAN+rVV10 single point with Bader charges (10 atoms, 432 k-points): 20 s on 4 vCPUs (AMD EPYC)."]}}